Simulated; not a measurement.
{"formula": "Dy3AgGeS7", "space_group": "P6_3", "property": "point defect", "of": {"defect": "Sb on Ge's site"}, "method": {"name": "r²SCAN supercell at one k-point, searched from several starting structures in PBEsol, corrected for its size, and set against HSE06's band edges", "program": "VASP 6.6.1, with our DFT code for the band edges and the permittivity, and pydefect 0.10.1 for the correction"}, "notes": ["Charges from +1 to −1 were calculated, in a supercell of 48 atoms whose images lie 10.0 Å apart. There, at one mean-value k-point, away from Γ, VASP relaxed eleven defect structures with PBEsol, and then, with r²SCAN, the best at each charge that the defect held. A relaxation stops, often at its first step in the second functional, once it is predicted to gain under 4 meV more in the first or 8 meV in the second, and that gain is counted. One that runs out of steps may have up to 50 meV left. The size correction (after Kumagai and Oba) uses a static permittivity of 15.8 to 16.3 by axis.", "Aligned by the mean electrostatic potential, HSE06's valence-band top lies 0.40 eV below r²SCAN's, and its conduction-band bottom 0.20 eV above r²SCAN's, whose gap is 2.33 eV with the supercell's settings. The 4f electrons of Dy are held in the core, so any band edge, level or trapping that they would bring is left out. Unless it is said below, a deep level stays put while those edges move, so its depth changes by that edge's shift.", "The remaining notes are on the crystal's structure and ground state.", "Dy is calculated as trivalent, with its 4f electrons held in the core, so their moment and levels are left out. Its PAW file is pslibrary's, regenerated with an added f projector that was set by agreement with VASP.", "r²SCAN puts Cu's and Ag's filled d levels too high, so such a compound's gap is typically 0.6 to 1.1 eV too narrow, and can close."], "caution": "Some of these results are doubtful; see the notes after them.", "values": {"host_band_gap_eV": 2.92, "stable_charges": [1, 0, -1], "transition_levels": [{"charges": "+1/0", "above_valence_band_eV": 1.67, "below_conduction_band_eV": 1.26}, {"charges": "0/-1", "above_valence_band_eV": 1.81, "below_conduction_band_eV": 1.11}], "formation_energy_with_fermi_level_at_valence_band_top_eV": {"+1": -0.08, "0": 1.59, "-1": 3.4}, "formation_energy_with_fermi_level_in_mid_gap_eV": 1.39, "growth_for_these_energies": {"favours_the_defect": "most", "chemical_potentials_from_elements_at_0_K_eV": {"Sb": -0.69, "Ge": -1.11}, "in_equilibrium_with": ["the phases into which the crystal would decompose, in its place", "solid GeS₂ from the Materials Project", "solid Dy₂S₃ (structure by analogy)", "solid Dy₆S₁₁ (structure by analogy)", "solid Sb₂S₃ from the Materials Project"]}, "unpaired_electrons": {"+1": 0, "0": 1, "-1": 0}, "capture_of_a_carrier": {"charge_before": 0, "captures": "hole", "zero_phonon_line_eV": 1.67, "relaxation_energy_eV": 0.5, "mean_phonon_energy_meV": 30, "huang_rhys_factor": 16.7, "classical_barrier_to_nonradiative_capture_eV": 0.67, "emission_peak_if_radiative_eV": 1.16, "emission_width_at_300_K_eV": 0.4}}, "structure": {"cell": {"a": 9.981, "c": 5.774}, "sites": [["Ag", "2a", 0, 0, 0], ["Dy", "6c", 0.1332, 0.361, 0.3978], ["Ge", "2b", "1/3", "2/3", 0.813], ["S", "2b", "1/3", "2/3", 0.1919], ["S", "6c", 0.107, 0.275, 0.9366], ["S", "6c", 0.1016, 0.5807, 0.6514]], "relaxed_in": "r²SCAN", "starting_structure": "a guess, made by putting other elements into another crystal's structure, and relaxing or resizing it with learned potentials"}, "ground_state": {"method": "r²SCAN", "program": "our DFT code", "energy_above_hull_meV_per_atom": 10, "magnetic_order_without_4f_moments": "none"}, "notes_on_the_results": {"notes": ["At a charge of +1, it has 4 S at 2.33 to 2.38 Å, where Ge had 4 S at 2.19 to 2.23 Å. At a charge of 0, with one unpaired electron and 82% of the atoms' spin on four S and one Sb, it has 4 S at 2.45 to 2.48 Å, where Ge had 4 S at 2.19 to 2.23 Å. At a charge of −1, it has 4 S at 2.54 to 2.57 Å, where Ge had 4 S at 2.19 to 2.23 Å, and lies 0.3 Å off the site.", "These energies put the crystal 10 meV per atom above its competing phases of other formulas, which is within the functional's error, so it is taken as level with them, which narrows the chemical potentials' range or fixes them.", "At a charge of 0 the defect can capture a hole from the valence-band top, which frees 1.67 eV. The atoms then move, by 3.1 amu^½ Å in mass-weighted distance, and give 0.50 eV to phonons, so the emission peaks at 1.16 eV. Of that relaxation, 0.11 eV is the correction for the cell's size, mostly for the ions' polarisation beyond it. The motion and its forces are only those within the cell. By the forces that set off that motion, the phonons' mean energy is 30 meV, and so the Huang–Rhys factor is 17. That makes the band 0.29 eV wide at half its height in the cold, and 0.40 eV at 300 K. The two states' parabolas cross 0.67 eV up, which is the classical barrier to capture without light. Any error in HSE06's gap passes into these energies. Stiff modes rule the phonons' mean energy, so the Huang–Rhys factor is a lower bound. In our tests in GaN, this method's emission peaks were 0.15 to 0.9 eV too low.", "With the Fermi level less than 0.08 eV above the valence-band top its energy is below zero, so it would form until it had pushed the Fermi level back.", "The charge 0 is stable by only 0.07 eV, which is within this method's error, so it may not be stable at all. Only the nearest neighbours are listed, so longer bonds may be left out. HSE06 often makes so wide a gap too narrow, by a few tenths of an eV or, in the widest, by over 2 eV, so levels may lie further from one edge or both than is given, and one just inside the true gap may be missed. The edges' error also passes into the formation energies of charged states, and of those with a shallow or localised carrier."], "on_the_method": {"known_error": "Twenty donors' levels were 0.15 eV from measured ones on average, but the seven deeper than 0.1 eV were 0.4 off and the worst 1.4; formation energies were 0.5 eV off for Schottky and Frenkel pairs, nearly all in halides, and a like calculation of neutral oxygen vacancies was 0.8 eV off."}}, "run_times": {"this_property": ["Our DFT code, r²SCAN single point (24 atoms, 36 k-points): 14 s on 4 vCPUs (AMD EPYC).", "Our DFT code, HSE06 single point with band energies (24 atoms, 36 k-points, bands at 4 k-points): 11 min on 16 vCPUs (Intel Xeon).", "Our DFT code, r²SCAN single point with band energies (24 atoms, 45 k-points, bands at 4 k-points): 22 s on 4 vCPUs (AMD EPYC).", "Our DFT code, r²SCAN DFPT Γ-point phonons, permittivity and Born charges with their ground state (24 atoms, 45 k-points, 288-point k-mesh for the field's response in a reduced basis): 26 min on 16 vCPUs (Intel Xeon).", "pydefect, finite-size charge corrections, 12 runs: 2 s each on 4 vCPUs, summing to 24 s.", "Its runs, timed or not, include those on the perfect crystal, and any on an element, but not those behind its hull of competing phases."]}}